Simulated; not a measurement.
{"formula": "CsTlY2S4", "space_group": "P-6m2", "property": "band gap", "method": {"name": "HSE06, without phonons or spin–orbit coupling, but for the values that name the coupling", "program": "dft", "known_error": "In our tests on 56 compounds of Tl, Pb or Bi, HSE06 without spin–orbit coupling missed the measured gap by 0.5 eV on average, and was usually too wide."}, "notes": ["The change that spin–orbit coupling makes to the gap is from HSE06 made self-consistent with it.", "In our tests on 16 gaps under 4 eV, HSE06 with the coupling was 0.2 eV narrower than measured on average, and it can be 1 eV narrower in an ionic crystal."], "structure": {"cell": {"a": 4.025, "c": 15.469}, "sites": [["Cs", "1a", 0, 0, 0], ["Tl", "1d", "1/3", "2/3", 0.5], ["Y", "2i", "2/3", "1/3", 0.2601], ["S", "2g", 0, 0, 0.3557], ["S", "2h", "1/3", "2/3", 0.1641]], "relaxed_in": "r²SCAN+rVV10", "starting_structure": "a calculated one from the Open Quantum Materials Database"}, "values": {"band_gap_eV": 2.62, "gap_type": "indirect", "valence_top_at": "A", "conduction_bottom_at": "M", "least_direct_gap_eV": 3.47, "least_direct_gap_at": "A", "band_gap_with_spin_orbit_eV": 2.44, "least_direct_gap_with_spin_orbit_eV": 3.44}, "ground_state": {"method": "r²SCAN+rVV10", "program": "dft", "energy_above_hull_meV_per_atom": 2, "band_gap_eV": 2.12, "band_gap_with_spin_orbit_eV": 2.0, "magnetic_order": "none"}, "run_times": {"this_property": ["HSE06 single point with band energies, 2 runs (8 atoms, bands at 1 k-point): 11 s (32 k-points) and 19 s (72 k-points) on 16 vCPUs (AMD EPYC).", "HSE06+SOC single point with band energies (8 atoms, 32 k-points, bands at 1 k-point): 54 s on 16 vCPUs (AMD EPYC).", "Together these used 22 vCPU-minutes."]}}